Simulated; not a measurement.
{"formula": "CaAuBi", "space_group": "F-43m", "property": "dilute substitutional solute", "of": {"solute": "Cu"}, "method": {"name": "r²SCAN+rVV10 supercell, relaxed in a fixed cell and corrected for its strain", "program": "dft", "known_error": "In pure non-magnetic metals, plain r²SCAN missed 22 measured heats of solution by 0.13 eV on average and up to 0.5, 32 changes of volume by 0.6 Å³ and up to 3.8, with transition metals' the worst, and 18 bindings with a vacancy by 0.07 eV and up to 0.2, and all three heats at saturation were 0.3 to 0.7 eV too high; no compound was checked."}, "notes": ["One atom of Cu took the place of one of Au or Ca or Bi in a supercell of 48 atoms that repeats every 11.9 Å, and the atoms were relaxed in the fixed cell. Each of three unlike sites was calculated.", "The values leave out spin–orbit coupling."], "caution": "Some of these results are doubtful; see the notes after them.", "values": {"replaces": "Au", "heat_of_solution_from_its_element_eV": 0.27, "chemical_potential_of_the_replaced_atom_for_that_heat_from_its_element_eV": -0.51, "heat_of_solution_at_saturation_eV": 0.27, "change_of_volume_Å3_per_solute_atom": -7.9}, "structure": {"cell": {"a": 6.866}, "sites": [["Ca", "4a", 0, 0, 0], ["Au", "4c", 0.25, 0.25, 0.25], ["Bi", "4b", 0.5, 0.5, 0.5]], "relaxed_in": "r²SCAN+rVV10", "starting_structure": "a measured one from the Crystallography Open Database"}, "ground_state": {"method": "r²SCAN+rVV10", "program": "dft", "energy_above_hull_meV_per_atom": 0, "magnetic_order": "none"}, "notes_on_the_results": {"notes": ["Its heat of solution on Au is 0.27 eV, counted from fcc Cu (space group Fm-3m). That is for the growth of the host that favours the solute most, with a chemical potential, counted from the element at 0 K, of −0.51 eV for Au, in equilibrium with solid CaBi₂ from the Materials Project and solid Ca₁₁Bi₁₀ from the Materials Project. The heat would be 0.91 eV on Ca and 1.82 eV on Bi, in the growth that favours each. So those differences needn't be site preferences. The Cu prefers the site of Au to that of Ca by 1.15 eV where the host is grown poorest in Au, the site of Au to that of Ca by 0.17 eV where it is poorest in Ca, and the site of Au to that of Ca by 1.36 eV where it is poorest in Bi. None of the compounds of Cu that were calculated would form first in that growth, so the heat at saturation is the same. The higher the heat at saturation, the less dissolves.", "With the Cu on Au, relaxing moves the nearest atoms: 4 Ca by 0.02 Å inwards; 4 Bi by 0.09 Å inwards. The Cu stays on the site, and as nearest neighbours has 4 Bi at 2.88 Å and 4 Ca at 2.96 Å. By the cell's stress and the host's bulk modulus, each atom of Cu would shrink the crystal by 7.9 Å³, or 29% of a mean atom's volume. The Cu has next to no moment.", "On Ca the Cu would change the volume by −14.3 Å³, ends 0.74 Å off the site, and has 4 Au at 2.67 to 2.91 Å and 3 Bi at 3.06 Å.", "With the Cu on Bi, a check fails. It seems to shift the Fermi level of so small a supercell, which can make its energy far too high. That bears only on a much dearer site's figure.", "No site between the atoms was calculated. Each cell was relaxed again after the Cu had been pushed 0.3 Å off its place, so that no symmetry could hold it. That lowered the cell's energy by 0.04 eV for the lone Cu on Ca, and the results above are for that form. A lower form may still have been missed. Zero-point motion and the entropy of vibrations are left out.", "The remaining notes are on the crystal's structure and ground state.", "Learned potentials relaxed some other structures of this formula and put them higher, and DFT didn't calculate them, so one may still be lower."]}, "run_times": {"this_property": ["Choice of a supercell: 4 s on 16 vCPUs (AMD EPYC).", "r²SCAN+rVV10 single point, 3 runs (3 atoms, 2,000 k-points): 8 to 9 s each on 4 vCPUs (AMD EPYC), summing to 25 s.", "r²SCAN+rVV10 single point, 8 runs (48 atoms): from 33 s (3×3×3 k-mesh, spin-polarised) to 4.0 min (5×5×5 k-mesh) on 16 vCPUs (AMD EPYC), summing to 12 min.", "r²SCAN+rVV10 relaxation in a fixed cell, 10 runs (48 atoms, 3×3×3 k-mesh): from 27 s (4 steps) to 3.3 min (7 steps) on 16 vCPUs (AMD EPYC), summing to 12 min.", "Together these used 6.4 vCPU-hours.", "Its runs, timed or not, include those on the perfect crystal, but not any shared ones behind its elements' energies and its competing phases."]}}